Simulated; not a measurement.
{"material": "amorphous Hf₅₈Al₄₂ oxide", "family": "amorphous high-κ oxides", "design": {"base": "Hf", "second": "Al", "second_percent": 42, "third": null, "third_percent": 0, "fourth": null, "fourth_percent": 0, "nitrogen": 0}, "nominal_atomic_percent": {"Al": 15.05, "Hf": 20.79, "O": 64.16}, "method": "One cell of this glass, which learned potentials quenched from the melt and DFT then relaxed. One cell's values scatter about the glass's. Springs kept the hot anions from pairing. So fast a quench leaves more disorder than a real glass has, and the composition may really crystallise or unmix. VASP then calculated the cells in r²SCAN+rVV10 at one k-point, without spin. A cell counts as relaxed if no force is over 0.15 eV/Å. A learned potential proposes how the ions follow a strain or a field, and directions in which it slides are pinned. That can leave one cell's modulus a fifth too high. The moduli are Voigt's averages, an upper bound. Neighbours are counted within 1.32 times the cation's usual distance to its three nearest anions, and their means are over the cations. The mean bond length averages each kind of bond's median. The formation energy is from the elements' crystals and molecules, whose runs had their own cutoff and k-meshes, with no correction. The electrons' responses are plain r²SCAN's. The spectrum is of independent electrons on a finer mesh, with the empty bands raised by HSE06's shift. Tauc's line is fitted where α is 30,000 to 200,000 per cm, and no gap is given where it ends well below the cells' lowest transitions. The index is at 633 nm, from ε∞ in a finite field, with that spectrum's dispersion.", "check_against_measurements": {"summary": "Against measurements on dense films and bulk glasses of oxides and oxynitrides, this method's mean error, and its root-mean-square error in a change, were: density 1% low and 5% (45 cases); Young's modulus 18% low and 21% (29 cases); index 1% high and 3% (34 cases); dielectric constant κ 3% low and 37% (76 cases); Tauc gap 13% low and 23% (31 cases, and 1 with no value). Over amorphous materials of all sorts, they were 1% high and 2% for 50 bond lengths, and 1% high and 13% for 53 coordination numbers. No formation energy or thermal conductivity was compared.", "properties": {"density": {"bar": "met", "least_change_taken_as_resolved": "12%"}, "Young's modulus": {"bar": "missed, with an error in a change of 21% (23% among films), against a bar of 11% and 64% for predicting no change", "least_change_taken_as_resolved": "26%"}, "refractive index": {"bar": "missed, with an error in a change of 4.1% among films, against a bar of 3.5% and 19% for predicting no change", "least_change_taken_as_resolved": "7%"}, "dielectric constant κ": {"bar": "missed, with an error in a change of 37% (45% among films), against a bar of 15% and 90% for predicting no change", "least_change_taken_as_resolved": "57%"}, "Tauc gap": {"bar": "missed, with an error in a change of 23%, against a bar of 9% and 39% for predicting no change", "least_change_taken_as_resolved": "26%"}, "mean bond length": {"bar": "missed, with an error in a change of 2.7% among films, against a bar of 2% and 22% for predicting no change", "least_change_taken_as_resolved": "4%"}, "mean coordination number": {"bar": "missed, with an error in a change of 13% (15% among films), against a bar of 10% and 69% for predicting no change", "least_change_taken_as_resolved": "17%"}}}, "atoms_in_the_cell": {"Al": 16, "Hf": 21, "O": 66}, "density_g_per_cm3": 7.237, "youngs_modulus_gpa": 141.789, "mean_coordination": 5.649, "mean_bond_length_angstrom": 2.002, "formation_energy_ev_per_atom": -3.522, "static_dielectric_constant": 14.38, "refractive_index": 1.942, "tauc_gap_ev": 5.759, "bulk_modulus_gpa": 117.003, "shear_modulus_gpa": 54.617, "electronic_dielectric_constant": 3.679, "hse06_gap_between_levels_at_gamma_ev": 5.433, "failures": [], "structure_from_the_learned_potential": {"cubic_cell_side_angstrom": 10.655, "positions_angstrom": {"Al": [[5.259, 2.914, 3.852], [1.001, 9.649, 9.918], [10.122, 2.342, 10.506], [6.933, 1.881, 6.374], [3.071, 4.936, 7.315], [0.11, 2.04, 3.101], [6.539, 9.532, 7.168], [3.605, 1.911, 6.3], [7.825, 2.45, 3.232], [1.717, 2.403, 8.518], [6.133, 4.884, 5.948], [10.053, 2.01, 5.91], [4.995, 1.325, 8.67], [8.951, 4.864, 4.773], [0.784, 9.284, 2.469], [9.734, 0.667, 8.086]], "Hf": [[7.798, 3.716, 8.741], [8.467, 10.227, 4.45], [5.437, 3.194, 0.392], [8.711, 7.28, 6.802], [5.375, 6.373, 8.83], [1.535, 7.317, 4.78], [5.562, 8.312, 4.479], [5.869, 0.075, 2.292], [4.092, 5.882, 3.044], [2.718, 5.037, 10.419], [7.084, 5.578, 1.783], [8.975, 10.595, 1.108], [1.15, 10.029, 6.385], [6.461, 9.151, 10.167], [1.313, 7.234, 7.981], [8.667, 6.906, 10.063], [1.196, 4.119, 4.986], [2.746, 1.343, 0.715], [2.91, 0.306, 3.795], [0.167, 5.676, 2.262], [3.356, 8.505, 0.481]], "O": [[0.939, 2.082, 4.807], [7.641, 8.437, 8.174], [1.375, 9.448, 4.39], [7.003, 3.669, 6.837], [3.889, 2.056, 4.458], [5.273, 4.7, 1.876], [2.774, 3.527, 6.239], [3.265, 3.385, 0.766], [2.114, 4.096, 8.674], [7.483, 5.793, 8.522], [1.473, 1.09, 2.429], [9.583, 3.637, 9.516], [4.026, 0.952, 2.196], [5.116, 4.568, 4.498], [9.95, 3.835, 5.842], [1.751, 5.824, 6.371], [9.253, 1.847, 4.225], [6.704, 6.913, 0.061], [0.352, 3.792, 3.026], [4.564, 1.423, 10.432], [0.783, 7.516, 2.795], [8.116, 4.316, 3.248], [2.179, 5.44, 3.701], [6.309, 2.523, 9.244], [5.257, 1.716, 6.902], [4.81, 4.835, 9.876], [3.237, 1.645, 8.154], [5.898, 10.385, 8.594], [9.075, 6.205, 1.284], [2.312, 8.433, 6.76], [7.796, 0.722, 2.75], [2.561, 9.356, 2.124], [3.644, 7.443, 4.308], [1.632, 7.99, 9.862], [7.286, 4.21, 0.282], [7.715, 5.814, 5.648], [3.082, 6.27, 8.622], [0.194, 9.753, 0.784], [9.813, 9.878, 2.959], [8.556, 1.864, 7.343], [0.946, 5.272, 0.539], [9.988, 6.827, 8.523], [4.739, 8.121, 9.519], [0.466, 1.722, 7.474], [8.49, 8.788, 0.011], [6.948, 9.277, 3.34], [10.378, 5.875, 4.437], [9.376, 0.843, 9.833], [1.166, 2.022, 10.172], [3.39, 6.556, 1.182], [9.884, 0.104, 6.065], [0.268, 9.882, 8.34], [5.619, 8.249, 6.435], [8.207, 8.473, 5.385], [6.991, 0.143, 0.522], [4.855, 5.424, 7.055], [5.978, 6.778, 3.131], [0.004, 7.86, 6.283], [4.681, 10.015, 3.986], [9.716, 1.933, 1.531], [6.1, 2.401, 2.292], [2.606, 10.292, 10.248], [7.121, 0.088, 6.017], [6.737, 2.374, 4.662], [2.747, 0.4, 5.894], [5.164, 9.187, 1.12]]}}, "structure_relaxed_by_dft": {"cubic_cell_side_angstrom": 10.631, "positions_angstrom": {"Al": [[5.245, 2.904, 3.822], [0.994, 9.61, 9.894], [10.092, 2.365, 10.495], [6.911, 1.875, 6.355], [3.062, 4.923, 7.295], [0.103, 2.026, 3.103], [6.54, 9.496, 7.159], [3.6, 1.907, 6.308], [7.816, 2.448, 3.209], [1.704, 2.41, 8.509], [6.113, 4.866, 5.915], [10.024, 1.997, 5.905], [4.984, 1.305, 8.664], [8.928, 4.851, 4.756], [0.801, 9.282, 2.475], [9.7, 0.655, 8.078]], "Hf": [[7.77, 3.72, 8.716], [8.44, 10.207, 4.434], [5.425, 3.187, 0.372], [8.677, 7.25, 6.79], [5.347, 6.387, 8.763], [1.552, 7.31, 4.777], [5.584, 8.287, 4.491], [5.843, 0.081, 2.281], [4.081, 5.876, 3.033], [2.728, 5.035, 10.391], [7.058, 5.584, 1.761], [8.957, 10.565, 1.11], [1.143, 10.021, 6.373], [6.46, 9.131, 10.149], [1.294, 7.204, 7.955], [8.651, 6.888, 10.036], [1.196, 4.106, 4.973], [2.739, 1.327, 0.715], [2.909, 0.316, 3.806], [0.163, 5.67, 2.269], [3.353, 8.488, 0.471]], "O": [[0.941, 2.053, 4.802], [7.657, 8.443, 8.177], [1.376, 9.443, 4.379], [6.984, 3.662, 6.815], [3.88, 2.062, 4.469], [5.256, 4.691, 1.858], [2.753, 3.507, 6.241], [3.267, 3.366, 0.734], [2.087, 4.108, 8.652], [7.464, 5.804, 8.47], [1.452, 1.065, 2.425], [9.567, 3.646, 9.476], [4.014, 0.996, 2.222], [5.104, 4.558, 4.466], [9.922, 3.818, 5.825], [1.741, 5.804, 6.353], [9.227, 1.825, 4.223], [6.686, 6.905, 0.044], [0.361, 3.778, 3.03], [4.576, 1.379, 10.436], [0.796, 7.51, 2.794], [8.109, 4.304, 3.227], [2.179, 5.426, 3.686], [6.287, 2.511, 9.212], [5.247, 1.706, 6.899], [4.811, 4.834, 9.828], [3.232, 1.661, 8.17], [5.891, 10.353, 8.574], [9.051, 6.202, 1.289], [2.285, 8.407, 6.728], [7.773, 0.715, 2.747], [2.577, 9.359, 2.115], [3.656, 7.424, 4.315], [1.623, 7.953, 9.84], [7.273, 4.219, 0.247], [7.683, 5.797, 5.615], [3.089, 6.268, 8.586], [0.203, 9.729, 0.788], [9.803, 9.867, 2.963], [8.531, 1.847, 7.32], [0.954, 5.247, 0.555], [9.96, 6.788, 8.496], [4.72, 8.118, 9.498], [0.47, 1.695, 7.463], [8.492, 8.767, 0.031], [6.938, 9.25, 3.313], [10.358, 5.858, 4.429], [9.354, 0.859, 9.821], [1.156, 2.027, 10.166], [3.386, 6.546, 1.171], [9.846, 0.091, 6.054], [0.251, 9.848, 8.328], [5.615, 8.176, 6.474], [8.124, 8.45, 5.387], [6.988, 0.146, 0.52], [4.83, 5.38, 7.019], [5.971, 6.774, 3.118], [10.615, 7.84, 6.262], [4.673, 9.976, 3.98], [9.67, 1.953, 1.544], [6.106, 2.405, 2.267], [2.596, 10.264, 10.202], [7.082, 0.08, 5.993], [6.719, 2.363, 4.639], [2.763, 0.39, 5.911], [5.151, 9.174, 1.116]]}}, "run_times": ["melt and quench on the learned potential PET-MAD-S 1.6 (with VASP's single points, to correct its pressure), 4 runs (98 to 103 atoms): 2,919 to 6,478 s each on 4 vCPUs (AMD EPYC, Intel Xeon).", "r²SCAN+rVV10 relaxation in VASP, 6 runs (98 to 103 atoms): 214 to 1,431 s each on 16 vCPUs (AMD EPYC, Intel Xeon).", "r²SCAN response to a field in VASP, 4 runs (98 to 103 atoms): 679 to 1,940 s each on 16 vCPUs (AMD EPYC).", "r²SCAN+rVV10 force constants in VASP, 4 runs (98 to 103 atoms): 515 to 835 s each on 16 vCPUs (AMD EPYC, Intel Xeon).", "r²SCAN+rVV10 elastic constants in VASP, 6 runs (98 to 103 atoms): 656 to 1,142 s each on 16 vCPUs (AMD EPYC, Intel Xeon).", "HSE06 levels in VASP, 4 runs (98 to 103 atoms): 139 to 243 s each on 16 vCPUs (AMD EPYC, Intel Xeon).", "r²SCAN optical spectrum in VASP, 4 runs (98 to 103 atoms): 424 to 606 s each on 16 vCPUs (AMD EPYC, Intel Xeon).", "melt and quench on the learned potential PET-MAD-S 1.6, 2 runs (103 atoms): 4,311 to 4,903 s each on 4 vCPUs (Intel Xeon)."]}